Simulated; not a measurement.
{"material": "amorphous Si₇₉Al₂₁ oxynitride with 70% N", "family": "silicate glasses and oxynitrides", "design": {"base": "Si", "second": "Al", "second_percent": 21, "third": null, "third_percent": 0, "fourth": null, "fourth_percent": 0, "nitrogen": 70}, "nominal_atomic_percent": {"Al": 8.74, "N": 40.88, "O": 17.52, "Si": 32.87}, "method": "One cell of this glass, which learned potentials quenched from the melt and DFT then relaxed. One cell's values scatter about the glass's. Springs kept the hot anions from pairing. So fast a quench leaves more disorder than a real glass has, and the composition may really crystallise or unmix. VASP then calculated the cells in r²SCAN+rVV10 at one k-point, without spin. A learned potential proposes how the ions follow a strain or a field, and directions in which it slides are pinned. That can leave one cell's modulus a fifth too high. The moduli are Voigt's averages, an upper bound. Neighbours are counted within 1.32 times the cation's usual distance to its three nearest anions, and their means are over the cations. The mean bond length averages each kind of bond's median. The formation energy is from the elements' crystals and molecules, with no correction. The electrons' responses are plain r²SCAN's. The spectrum is of independent electrons on a finer mesh, with the empty bands raised by HSE06's shift. Tauc's line is fitted where α is 30,000 to 200,000 per cm, and no gap is given where it ends well below the cells' lowest transitions. The index is at 633 nm, from ε∞ in a finite field, with that spectrum's dispersion.", "check_against_measurements": {"summary": "Against measurements on dense films and bulk glasses of oxides and oxynitrides, this method's mean error, and its root-mean-square error in a change, were: density 1% low and 5% (45 cases); Young's modulus 18% low and 21% (29 cases); index 1% high and 3% (34 cases); dielectric constant κ 3% low and 37% (76 cases); Tauc gap 13% low and 23% (31 cases, and 1 with no value). Over amorphous materials of all sorts, they were 1% high and 2% for 50 bond lengths, and 1% high and 13% for 53 coordination numbers. No formation energy or thermal conductivity was compared.", "properties": {"density": {"bar": "met", "least_change_taken_as_resolved": "12%"}, "Young's modulus": {"bar": "missed, with an error in a change of 21% (23% among films), against a bar of 11% and 64% for predicting no change", "least_change_taken_as_resolved": "26%"}, "refractive index": {"bar": "missed, with an error in a change of 4.1% among films, against a bar of 3.5% and 19% for predicting no change", "least_change_taken_as_resolved": "7%"}, "dielectric constant κ": {"bar": "missed, with an error in a change of 37% (45% among films), against a bar of 15% and 90% for predicting no change", "least_change_taken_as_resolved": "45%"}, "Tauc gap": {"bar": "missed, with an error in a change of 23%, against a bar of 9% and 39% for predicting no change", "least_change_taken_as_resolved": "26%"}, "mean bond length": {"bar": "missed, with an error in a change of 2.7% among films, against a bar of 2% and 22% for predicting no change", "least_change_taken_as_resolved": "4%"}, "mean coordination number": {"bar": "missed, with an error in a change of 13% (15% among films), against a bar of 10% and 69% for predicting no change", "least_change_taken_as_resolved": "17%"}}}, "atoms_in_the_cell": {"Al": 9, "N": 41, "O": 18, "Si": 33}, "density_g_per_cm3": 2.808, "youngs_modulus_gpa": 178.001, "mean_coordination": 3.929, "mean_bond_length_angstrom": 1.731, "formation_energy_ev_per_atom": -1.636, "bulk_modulus_gpa": 125.799, "shear_modulus_gpa": 70.402, "failures": [], "structure_from_the_learned_potential": {"cubic_cell_side_angstrom": 10.644, "positions_angstrom": {"Al": [[8.981, 9.712, 0.738], [2.401, 6.778, 4.878], [8.697, 2.526, 3.775], [5.659, 5.843, 10.24], [1.568, 6.497, 2.063], [7.298, 8.172, 5.055], [9.294, 1.344, 9.074], [7.955, 5.1, 5.248], [2.448, 2.825, 7.987]], "N": [[8.83, 6.792, 5.358], [8.742, 4.07, 6.492], [4.492, 9.567, 1.509], [6.312, 0.471, 1.187], [4.433, 4.609, 0.055], [7.667, 7.308, 7.767], [2.19, 3.498, 3.648], [9.042, 6.63, 2.569], [6.213, 8.883, 9.76], [3.887, 5.73, 4.214], [10.216, 2.351, 4.768], [6.575, 7.124, 3.658], [6.698, 3.039, 0.564], [4.042, 1.912, 1.002], [2.435, 5.905, 9.332], [8.041, 9.793, 5.539], [3.515, 8.433, 9.933], [3.711, 4.278, 7.423], [4.743, 3.136, 5.084], [5.58, 7.702, 5.895], [5.698, 0.693, 6.141], [2.332, 3.027, 9.784], [2.144, 0.034, 0.381], [1.149, 2.06, 1.374], [2.949, 6.935, 6.689], [1.909, 10.558, 3.113], [1.852, 4.899, 1.202], [5.014, 6.731, 8.478], [8.583, 3.034, 9.151], [10.298, 5.827, 7.849], [1.919, 7.856, 0.987], [0.534, 2.777, 7.371], [10.002, 8.563, 7.114], [7.548, 8.819, 1.571], [8.555, 1.428, 7.101], [3.176, 8.561, 4.781], [9.097, 8.763, 9.767], [4.293, 9.401, 7.488], [6.149, 5.325, 6.001], [10.501, 4.098, 2.89], [0.956, 6.693, 3.756]], "O": [[3.142, 0.41, 5.591], [4.868, 3.786, 2.6], [7.27, 1.767, 4.703], [8.489, 0.725, 10.572], [8.826, 4.581, 0.835], [7.056, 5.149, 9.463], [6.309, 3.114, 7.402], [4.93, 0.938, 3.46], [8.488, 1.834, 2.24], [6.492, 6.458, 1.025], [0.665, 4.721, 5.62], [1.037, 8.313, 9.086], [10.505, 0.123, 8.813], [3.545, 1.453, 7.849], [10.102, 8.803, 4.306], [10.333, 10.203, 1.616], [8.086, 4.287, 3.619], [0.063, 0.153, 6.031]], "Si": [[1.068, 0.356, 1.766], [9.756, 9.516, 5.731], [10.41, 4.403, 7.014], [1.297, 3.568, 2.093], [0.626, 3.656, 4.398], [6.189, 6.659, 7.191], [9.129, 4.917, 2.38], [3.927, 8.261, 6.261], [2.661, 10.08, 4.397], [5.136, 3.903, 6.57], [2.094, 7.474, 9.943], [3.0, 9.232, 0.716], [10.292, 1.707, 6.333], [7.94, 3.075, 7.573], [7.41, 0.617, 6.04], [5.537, 1.691, 4.737], [7.513, 1.593, 1.001], [7.392, 7.22, 2.136], [2.739, 4.578, 10.407], [10.403, 9.16, 8.675], [5.035, 3.351, 1.011], [3.394, 5.877, 7.913], [9.386, 6.952, 7.085], [4.766, 0.623, 1.856], [3.825, 4.026, 3.844], [4.745, 8.513, 8.884], [2.475, 1.745, 0.267], [6.135, 9.464, 0.856], [7.82, 4.017, 10.309], [7.672, 8.265, 9.154], [5.379, 6.421, 4.627], [9.998, 7.197, 3.966], [4.166, 0.365, 6.886]]}}, "structure_relaxed_by_dft": {"cubic_cell_side_angstrom": 10.632, "positions_angstrom": {"Al": [[8.98, 9.695, 0.737], [2.407, 6.767, 4.864], [8.693, 2.526, 3.764], [5.656, 5.832, 10.212], [1.544, 6.484, 2.058], [7.287, 8.174, 5.021], [9.256, 1.315, 9.068], [7.944, 5.091, 5.254], [2.442, 2.827, 7.976]], "N": [[8.81, 6.787, 5.351], [8.728, 4.068, 6.503], [4.481, 9.554, 1.519], [6.3, 0.469, 1.214], [4.425, 4.609, 0.051], [7.662, 7.289, 7.769], [2.185, 3.494, 3.64], [9.037, 6.628, 2.566], [6.213, 8.897, 9.746], [3.883, 5.723, 4.194], [10.193, 2.35, 4.777], [6.562, 7.125, 3.633], [6.684, 3.028, 0.555], [4.036, 1.908, 0.996], [2.423, 5.899, 9.315], [8.031, 9.78, 5.532], [3.526, 8.405, 9.938], [3.701, 4.274, 7.411], [4.739, 3.134, 5.081], [5.583, 7.698, 5.874], [5.692, 0.696, 6.145], [2.326, 3.028, 9.772], [2.144, 0.034, 0.376], [1.135, 2.059, 1.359], [2.952, 6.927, 6.668], [1.946, 10.568, 3.088], [1.843, 4.891, 1.2], [5.01, 6.721, 8.465], [8.585, 3.016, 9.153], [10.295, 5.823, 7.843], [1.9, 7.844, 0.986], [0.549, 2.786, 7.355], [9.993, 8.553, 7.105], [7.549, 8.81, 1.561], [8.543, 1.422, 7.107], [3.174, 8.553, 4.762], [9.106, 8.734, 9.761], [4.283, 9.387, 7.482], [6.137, 5.315, 5.99], [10.479, 4.081, 2.89], [0.953, 6.675, 3.758]], "O": [[3.138, 0.416, 5.589], [4.871, 3.775, 2.596], [7.266, 1.764, 4.694], [8.456, 0.696, 10.558], [8.808, 4.581, 0.84], [7.056, 5.137, 9.443], [6.298, 3.11, 7.415], [4.919, 0.925, 3.472], [8.487, 1.841, 2.228], [6.485, 6.468, 0.999], [0.651, 4.723, 5.606], [1.062, 8.317, 9.058], [10.492, 0.128, 8.799], [3.538, 1.452, 7.853], [10.095, 8.795, 4.305], [10.319, 10.193, 1.629], [8.07, 4.288, 3.625], [0.073, 0.153, 6.025]], "Si": [[1.068, 0.359, 1.755], [9.747, 9.51, 5.728], [10.399, 4.399, 7.008], [1.287, 3.562, 2.085], [0.625, 3.642, 4.398], [6.185, 6.652, 7.177], [9.117, 4.914, 2.383], [3.928, 8.255, 6.244], [2.665, 10.076, 4.386], [5.13, 3.899, 6.568], [2.092, 7.463, 9.931], [2.992, 9.214, 0.721], [10.293, 1.704, 6.336], [7.931, 3.071, 7.582], [7.403, 0.615, 6.034], [5.529, 1.688, 4.739], [7.498, 1.584, 1.005], [7.386, 7.216, 2.121], [2.731, 4.575, 10.394], [10.4, 9.149, 8.664], [5.026, 3.348, 1.001], [3.38, 5.873, 7.897], [9.373, 6.944, 7.083], [4.744, 0.621, 1.866], [3.824, 4.02, 3.837], [4.745, 8.501, 8.879], [2.47, 1.746, 0.26], [6.126, 9.456, 0.864], [7.816, 4.005, 10.298], [7.672, 8.248, 9.157], [5.376, 6.414, 4.606], [9.989, 7.191, 3.968], [4.161, 0.364, 6.889]]}}, "run_times": ["melt and quench on the learned potential PET-MAD-S 1.6, 6 runs (96 to 101 atoms): 3,191 to 3,354 s each on 4 vCPUs (Intel Xeon).", "r²SCAN+rVV10 relaxation in VASP, 6 runs (96 to 101 atoms): 212 to 327 s each on 16 vCPUs (AMD EPYC, Intel Xeon).", "r²SCAN response to a field in VASP, 4 runs (96 to 101 atoms): 388 to 827 s each on 16 vCPUs (AMD EPYC, Intel Xeon).", "r²SCAN+rVV10 force constants in VASP, 4 runs (96 to 101 atoms): 318 to 571 s each on 16 vCPUs (AMD EPYC, Intel Xeon).", "r²SCAN+rVV10 elastic constants in VASP, 6 runs (96 to 101 atoms): 555 to 867 s each on 16 vCPUs (AMD EPYC, Intel Xeon).", "HSE06 levels in VASP, 4 runs (96 to 101 atoms): 75 to 130 s each on 16 vCPUs (AMD EPYC, Intel Xeon).", "r²SCAN optical spectrum in VASP, 4 runs (96 to 101 atoms): 351 to 425 s each on 16 vCPUs (AMD EPYC, Intel Xeon)."]}